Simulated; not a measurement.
{"formula": "PdAl4Si", "space_group": "I4_1/amd", "property": "optical response and colour of a metal", "method": {"name": "r²SCAN", "program": "dft", "known_error": "In our tests on 21 metals, its reflectance near 633 nm missed the measured one by 4 percentage points in the median, but by 19 to 28 in copper, TiN and AuAl₂, and in an earlier test by 38 in VN."}, "notes": ["The spectrum is that of independent particles, without local fields or spin–orbit coupling. The free electrons' damping isn't calculated, but taken as 0.1 eV. The transitions between bands are smeared by 0.1 eV, and their lifetimes, which would smooth peaks and dips, are left out.", "A reflectance is a flat surface's at normal incidence, and the colour is that of its mirror reflection in daylight. They and ε are means over polarisations. The film is free-standing and has that mean ε, and the sunlight is AM1.5G. The sphere is far smaller than the wavelength, and a value for a range is a mean over photon energy.", "The lowest plasmon is taken as the first energy at which ε₁ rises through zero with an ε₂ under 2, or under 5 if that zero is sharp. The strongest peak of energy loss can lie far higher. Over 8 eV ε₁ often grazes zero, so the plasmon can be many eV wide, and another zero could have counted. Its energy hasn't been tested against measurement."], "caution": "The crystal's structure or ground state is in some doubt; see the notes after the results.", "values": {"unscreened_plasma_energy_of_free_electrons_eV": 3.96, "polarisation_of_plasmon_and_onset": "none, as they are those of the mean ε", "lowest_plasmon_eV": 16.38, "interband_onset_eV": null, "reflectance_percent": {"450 nm": 67, "550 nm": 62, "633 nm": 59, "650 nm": 59}, "permittivity_at_633_nm": {"ε1": 12, "ε2": 35}, "interband_ε2": {"0.5 eV": 36, "0.75 eV": 25, "1 eV": 22, "1.25 eV": 19, "1.5 eV": 24, "2 eV": 36, "3 eV": 21, "5 eV": 6.3}, "colour_CIELAB": {"L*": 83, "a*": -2, "b*": -4, "C*": 4}, "sunlight_absorbed_by_an_opaque_piece_percent": 41, "daylight_through_a_10_nm_film_percent": 10, "width_of_hyperbolic_range_eV": 0.0, "absorption_of_a_small_sphere_in_water_um2_per_um3": {"400 to 700 nm": 7.8, "700 to 1350 nm": 3.6}, "mean_interband_ε2_from_800_to_2500_nm": 24}, "structure": {"origin_choice": 2, "cell": {"a": 5.936, "c": 11.829}, "sites": [["Pd", "4a", 0, 0.75, 0.125], ["Al", "16f", 0.2397, 0, 0], ["Si", "4b", 0, 0.25, 0.375]], "relaxed_in": "r²SCAN", "starting_structure": "a guess, made by putting other elements into another crystal's structure, and relaxing or resizing it with learned potentials"}, "ground_state": {"method": "r²SCAN", "program": "dft", "energy_above_hull_meV_per_atom": 4, "magnetic_order": "none"}, "notes_on_the_results": {"notes": ["The free electrons' plasma energy is 3.96 eV (3.9 across c and 4.0 along c). The mean ε₁ first rises through zero at 0.84 eV, but with an ε₂ of 26 that is too damped to count as a plasmon. The lowest zero that is sharp, or has little loss, is the plasmon at 16.38 eV.", "Up to 8 eV, the mean ε₂ of the transitions between bands has a local peak of 40 at 2.3 eV. It is already over 1 at 0.3 eV, the lowest energy that is looked at, so no onset is given. A clear window, in which it stays under 1 just above the plasmon, is looked for only where the plasmon lies under 5 eV.", "At 633 nm, depending on the polarisation, it reflects 58% across c and 61% along c, a contrast of 3 points.", "Between 0.5 and 5 eV, a small sphere of it in water absorbs with its most prominent peak at 1.12 eV, where its cross-section for each volume is 4.1 μm² per μm³ and ε is 9.3 + 20i for the polarisation that absorbs most. By 5 eV that cross-section has risen further, to 70. The sphere's plasmon needs ε₁ near −3.5 and a small ε₂.", "From 2.24 eV to 2.42 eV, ε₁ is negative for one polarisation and positive for another, and that is the widest of several such stretches. But to count as hyperbolic it has to be larger in size than ε₂ in both, and no such range is 0.05 eV wide. Within that stretch it comes nearest at 2.33 eV, where ε is 5.3 + 42i across c and −4.2 + 36i along c.", "The remaining notes are on the crystal's structure and ground state.", "Learned potentials relaxed some other structures of this formula and put them higher, and DFT didn't calculate them, so one may still be lower."]}, "run_times": {"this_property": ["r²SCAN single point with independent-particle optics (12 atoms, 288 k-points, 144-point k-mesh for the optics, 110 bands, k·p interpolation between the k-points): 59 s on 4 vCPUs (AMD EPYC)."]}}